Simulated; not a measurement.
{"formula": "Na2AcAlH8", "space_group": "P2/m", "property": "refractive index and optical absorption", "method": {"name": "r²SCAN by independent particles, moved to HSE06's gap, without excitons, local fields, phonons or spin–orbit coupling", "program": "dft", "known_error": "In our tests on 54 crystals with direct gaps over 1.2 eV, it missed the refractive index measured below the gap by 3% on average, while Abbe numbers were about a quarter too high, and absorption near the edge was often only half the measured."}, "notes": ["The onsets share the error of HSE06's gap. In our tests on 150 semiconductors to which it gave 1 to 4 eV, HSE06 missed the measured gap by 0.3 eV on average, and was up to about 1 eV too narrow in ionic ones.", "The remaining notes are on the crystal's structure and ground state.", "The gap in r²SCAN is typically 20 to 30% too narrow, by our tests."], "structure": {"cell": {"a": 4.869, "b": 4.761, "c": 6.446, "beta": 111.27}, "sites": [["Na", "2m", 0.3665, 0, 0.7129], ["Ac", "1b", 0, 0.5, 0], ["Al", "1h", 0.5, 0.5, 0.5], ["H", "2m", 0.2138, 0, 0.9806], ["H", "2n", 0.4244, 0.5, 0.7595], ["H", "4o", 0.2379, 0.2557, 0.3725]], "relaxed_in": "r²SCAN", "starting_structure": "a calculated one from the Alexandria database"}, "values": {"refractive_index_at_long_wavelengths": 1.99, "electronic_permittivity": 3.94, "refractive_index_at_589_nm": 2.07, "refractive_index_at_589_nm_by_polarisation": {"at 11° from a": 2.01, "at 33° from c": 2.06, "along b": 2.12}, "birefringence_at_long_wavelengths": 0.091, "birefringence_at_589_nm": 0.106, "abbe_number": null, "onset_of_direct_absorption_at_1_per_μm_eV": 3.82, "onset_above_band_gap_eV": 1.43, "onset_of_direct_absorption_at_10_per_μm_eV": 4.35, "direct_absorption_at_589_nm_per_μm": 0, "efficiency_of_an_ideal_solar_cell_0.5_μm_thick_by_direct_absorption_percent": 4.5}, "ground_state": {"method": "r²SCAN", "program": "dft", "energy_above_hull_meV_per_atom": 52, "magnetic_order": "none"}, "notes_on_the_results": {"notes": ["Every transition is moved up by 0.51 eV, which makes the least direct gap 2.40 eV, as in HSE06. That is also its band gap.", "The transition across r²SCAN's least direct gap, at Γ, is weak: its Kane energy 2|p|²/m is 0.12 eV, as a mean over polarisations. The first transition at that point whose mean Kane energy is 1 eV or more lies 2.42 eV higher.", "Direct absorption that is under 1 per μm, but can still matter in a thick piece, begins at the least direct gap of 2.40 eV.", "Some polarisation reaches 1 per μm at 2.77 eV, and at 4.45 eV all of them do, a spread of 1.67 eV. The first polarisation lies at 13° from c and the last perpendicular to the ab plane, 36° apart.", "Up to 9 eV, the mean ε₂, smoothed by 0.1 eV, has peaks of 3.8 at 4.9 eV and 6.3 at 6.7 eV.", "The mean index rises by 0.0674 from 656 to 486 nm, for an Abbe number of 15.8, which doesn't count, since the crystal absorbs at or near those wavelengths.", "Sunlight (AM1.5G) offers 7.6 mA/cm² above the band gap of 2.40 eV, of which a film 500 nm thick on a mirror, with no reflection at its front, absorbs 2.4. With only the radiative loss of a perfect absorber with that gap, a film's efficiency would be 4.5%."]}, "run_times": {"this_property": ["HSE06 single point with band energies (12 atoms, 80 k-points, bands at 2 k-points): 18 s on 16 vCPUs (Intel Xeon).", "r²SCAN single point with independent-particle optics, 2 runs (12 atoms, 120 k-points): 17 s (1 k-point for the optics, 29 empty bands) and 4.8 min (45 empty bands, k·p interpolation between the k-points) on 4 vCPUs (Intel Xeon).", "Together these used 25 vCPU-minutes."]}}